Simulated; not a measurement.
{"formula": "TaIr2", "space_group": "C2/m", "property": "orbital make-up of the electronic states", "method": {"name": "r²SCAN, with Löwdin's projections of the states", "program": "our DFT code", "known_error": "In our tests on 61 crystals, our DFT code and VASP agreed within 0.05 eV on a centre and 1 point on a share nine times in ten, but another choice of orbitals often changes a share by 10 to 60% of itself, and typically moves a centre by 0.1 eV, or by 0.3 for an early metal's d and 0.7 for a metal's p."}, "notes": ["Our DFT code projects the states on free atoms' orbitals, made orthogonal by Löwdin's method, and our own script averages over energy, so counts and shares are approximate.", "A shell's centre is the mean energy of the middle 80% of its filled states, over all its element's atoms, and its marks are the means around their 10% and 90% points. Its count includes its share of the bonds, so a formally empty shell has one too.", "Energies are from the Fermi level, and states are counted down to −12 eV, or −17 for Ta 5d. A shell may have gaps between its marks, so its centre is a mean and needn't be a level. Weight in a distant band can pull a mark far out, and the centre too.", "Densities of states are of both spins, and are converged to about 5%, except beside narrow peaks and in dips. Those at the Fermi level are averaged over about 0.1 eV, so beside a steep edge they take in its tail.", "The rest of the states lies in shells that aren't named, such as most elements' outer s, or in no orbital, as between the atoms. Most metals' empty p shells aren't projected on, so their neighbours' counts and shares take in part of that weight.", "These states are calculated without spin–orbit coupling, which would split Ir 5d and Ta 5d."], "caution": "The crystal's structure or ground state is in some doubt; see the notes after the results.", "structure": {"cell": {"a": 8.756, "b": 3.958, "c": 5.514, "beta": 105.92}, "sites": [["Ta", "4i", 0.3491, 0, 0.1918], ["Ir", "2a", 0, 0, 0], ["Ir", "2c", 0, 0, 0.5], ["Ir", "4i", 0.3281, 0, 0.682]], "relaxed_in": "r²SCAN", "starting_structure": "a calculated one from the Alexandria database"}, "values": {"filled_shells": {"Ta 5d": {"electrons_per_atom": 3.9, "centre_eV": -3.71, "lower_mark_eV": -6.5, "upper_mark_eV": -1.0}, "Ir 5d": {"electrons_per_atom": 7.9, "centre_eV": -3.64, "lower_mark_eV": -6.2, "upper_mark_eV": -1.2}}, "states_at_the_fermi_level_per_eV_per_atom": 0.61, "mean_states_per_eV_per_atom_in_ranges_from_the_fermi_level": {"−1.5 to 0 eV": 0.67, "−0.3 to 0 eV": 0.63, "0 to 0.3 eV": 0.54, "0 to 1.5 eV": 0.62}, "shares_at_the_fermi_level_percent": {"Ir 5d": 65, "Ta 5d": 26, "the rest": 10}, "states_at_the_fermi_level_per_eV_per_atom_of_its_element": {"Ta 5d": 0.47, "Ir 5d": 0.59}}, "ground_state": {"method": "r²SCAN", "program": "our DFT code", "energy_above_hull_meV_per_atom": 60, "magnetic_order": "none"}, "notes_on_the_results": {"notes": ["Within 1.5 eV of the Fermi level the density of states, per eV and atom and averaged over about 0.1 eV, is highest (1.07) at −1.45 eV. Within 1.5 eV of the Fermi level it is lowest (0.43) at −0.45 eV.", "The remaining notes are on the crystal's structure and ground state.", "The crystal lies 60 meV per atom above another structure of this formula, one from our own calculations in space group I4_1/amd."]}, "run_times": {"this_property": ["Our DFT code, r²SCAN single point with density of states (6 atoms, 700 k-points, 4,212-point k-mesh for the density of states): 29 s on 16 vCPUs (Intel Xeon)."]}}